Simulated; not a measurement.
{"formula": "C22H30FeO4", "space_group": "P-1", "property": "relaxed structure and formation energy", "method": {"name": "r²SCAN+rVV10", "program": "dft", "known_error": "On molecular and organic crystals with hydrogen in our tests, none with a Hubbard U, it put 14 formation energies 0.1 eV per atom below their measured enthalpies, and made volumes 5% too small, on average. Its competing phases and elements may have used any of our builds. Put on one zero, their energies agreed within 0.13 meV per atom in nine of ten, but about one magnetic run in fifty ended in another state."}, "notes": ["The hull is built from a list of measured and predicted phases of these elements, in the same method. Most of those were relaxed by a learned potential and then loosely by DFT, which in a few left the potential's cell as it was.", "In our tests the cohesive energies of 22 transition metals missed by 0.4 eV per atom on average, and a compound carries its elements' errors in proportion.", "The formation energy leaves out zero-point energy, which matters with so much hydrogen.", "The cohesive energy is relative to free atoms, and not to free molecules.", "An organic compound can lie far above the hull and still keep, since its bonds change only over high barriers.", "The groups are judged by their atoms' distances, and leave out bonds to metals.", "A label such as H1 counts that element's sites, in the structure's order.", "Our list of phases has no other structure of this formula, so none was compared.", "In a crystal of molecules, the gap in r²SCAN+rVV10 was typically 35 to 45% narrower than by G₀W₀ in our tests."], "structure": {"cell": {"a": 6.118, "b": 8.03, "c": 10.168, "alpha": 84.14, "beta": 76.04, "gamma": 82.69}, "sites": [["Fe", "1a", 0, 0, 0], ["H", "2i", 0.0627, 0.7859, 0.2262], ["H", "2i", 0.0568, 0.6093, 0.694], ["H", "2i", 0.0564, 0.1177, 0.4075], ["H", "2i", 0.1034, 0.4277, 0.8024], ["H", "2i", 0.1514, 0.1941, 0.541], ["H", "2i", 0.1915, 0.2861, 0.0359], ["H", "2i", 0.24, 0.4333, 0.6275], ["H", "2i", 0.235, 0.586, 0.9633], ["H", "2i", 0.3096, 0.0196, 0.4544], ["H", "2i", 0.3003, 0.5265, 0.1969], ["H", "2i", 0.3398, 0.0279, 0.7599], ["H", "2i", 0.3919, 0.9788, 0.1016], ["H", "2i", 0.3736, 0.6374, 0.3202], ["H", "2i", 0.4546, 0.7162, 0.9015], ["H", "2i", 0.4808, 0.339, 0.8523], ["C", "2i", 0.0376, 0.9162, 0.1898], ["C", "2i", 0.1067, 0.1801, 0.0889], ["C", "2i", 0.1333, 0.8206, 0.8665], ["C", "2i", 0.1752, 0.9849, 0.8034], ["C", "2i", 0.183, 0.5085, 0.7154], ["C", "2i", 0.2121, 0.0182, 0.1233], ["C", "2i", 0.2036, 0.1378, 0.4438], ["C", "2i", 0.3057, 0.6742, 0.8788], ["C", "2i", 0.3833, 0.5754, 0.7491], ["C", "2i", 0.4401, 0.5712, 0.2277], ["C", "2i", 0.4929, 0.6942, 0.6324], ["O", "2i", 0.3242, 0.2522, 0.3419], ["O", "2i", 0.4271, 0.7371, 0.5295]], "relaxed_in": "r²SCAN+rVV10", "before_relaxation": {"source": "a measured one from the Crystallography Open Database", "space_group": "P-1", "cell": {"a": 6.273, "b": 8.313, "c": 10.49, "alpha": 83.83, "beta": 74.41, "gamma": 81.65}, "sites": [["Fe", "1a", 0, 0, 0], ["H", "2i", 0.0442, 0.7982, 0.2175], ["H", "2i", 0.0746, 0.6134, 0.7049], ["H", "2i", 0.0894, 0.1131, 0.4174], ["H", "2i", 0.1134, 0.4518, 0.792], ["H", "2i", 0.1532, 0.1967, 0.5267], ["H", "2i", 0.1861, 0.2574, 0.0487], ["H", "2i", 0.2329, 0.4637, 0.64], ["H", "2i", 0.2343, 0.6094, 0.9496], ["H", "2i", 0.3075, 0.0458, 0.4613], ["H", "2i", 0.3247, 0.5192, 0.2116], ["H", "2i", 0.3282, 0.0203, 0.7685], ["H", "2i", 0.3593, 0.9684, 0.1056], ["H", "2i", 0.3988, 0.6197, 0.307], ["H", "2i", 0.4288, 0.7169, 0.8931], ["H", "2i", 0.4836, 0.3707, 0.8452], ["C", "2i", 0.0263, 0.9133, 0.1856], ["C", "2i", 0.1038, 0.1665, 0.0927], ["C", "2i", 0.133, 0.8282, 0.8644], ["C", "2i", 0.1796, 0.9864, 0.8066], ["C", "2i", 0.1817, 0.5227, 0.7186], ["C", "2i", 0.1995, 0.0069, 0.1241], ["C", "2i", 0.2108, 0.1424, 0.446], ["C", "2i", 0.2998, 0.6817, 0.8749], ["C", "2i", 0.3785, 0.5848, 0.7485], ["C", "2i", 0.4492, 0.5594, 0.2291], ["C", "2i", 0.4892, 0.6969, 0.6327], ["O", "2i", 0.3347, 0.2501, 0.3447], ["O", "2i", 0.4288, 0.7353, 0.534]]}}, "values": {"formation_energy_eV_per_atom": -0.209, "energy_above_hull_meV_per_atom": 149, "cohesive_energy_eV_per_atom": 4.7, "band_gap_eV": 3.25, "gap_is_direct": true, "least_direct_gap_eV": 3.25, "density_g_per_cm3": 1.43, "volume_Å3_per_atom": 8.41, "magnetic_order": "none", "covalent_groups_of_non_metals_per_formula_unit": {"C11H15O2": 2}, "dimensions_of_bonding": 0, "is_polar": false, "nearest_neighbours_Å": {"H–C": 1.08, "C–O": 1.21, "C–C": 1.42, "Fe–C": 2.03}, "neighbours": {"Fe": "10 C (2 at 2.03 and 8 at 2.04 Å)", "H1, H2, H3, H4, H5, H6, H7, H8, H9, H10, H11, H12, H13, H14 and H15": "1 C at 1.08 to 1.10 Å", "C1, C2, C4 and C6": "1 H at 1.08 Å, 2 C at 1.42 to 1.43 Å (C–C–C 108 to 109°) and 1 Fe at 2.03 to 2.04 Å", "C3": "3 C (2 at 1.43 and 1 at 1.49 Å) and 1 Fe at 2.04 Å", "C5 and C10": "3 H at 1.09 Å and 1 C at 1.52 to 1.53 Å", "C7": "3 H at 1.09 Å and 1 O at 1.44 Å", "C8": "2 H at 1.09 and 1.10 Å (107° apart) and 2 C at 1.49 and 1.55 Å (C–C–C 113°)", "C9": "4 C (2 at 1.52, 1 at 1.53 and 1 at 1.55 Å)", "C11": "2 O at 1.21 and 1.34 Å (123° apart) and 1 C at 1.52 Å", "O1": "2 C at 1.34 and 1.44 Å (117° apart)", "O2": "1 C at 1.21 Å"}, "lowest_mixture_of_other_formulas": [{"formula": "CH4", "space_group": "I-43m", "share_of_atoms": 0.541, "formation_energy_eV_per_atom": -0.258, "structure_is_from": "the Materials Project"}, {"formula": "C", "share_of_atoms": 0.278}, {"formula": "H2O", "space_group": "R-3", "share_of_atoms": 0.14, "formation_energy_eV_per_atom": -1.067, "structure_is_from": "the Materials Project"}, {"formula": "Fe3O4", "space_group": "Fd-3m", "share_of_atoms": 0.041, "formation_energy_eV_per_atom": -1.677, "structure_is_from": "the Materials Project"}], "energy_above_that_mixture_meV_per_atom": 149}, "measured": ["Measured at an unlisted temperature: a = 6.273 Å, b = 8.313 Å, c = 10.490 Å, α = 83.83°, β = 74.41° and γ = 81.65° (Guo et al., Acta Crystallographica E, 2015; COD 2241302). The relaxed volume is 7.8% smaller. In the measured cell, the relaxed fractional coordinates put every atom but H within 0.13 Å of its measured place, and every H within 0.29 Å. A measured place of H is often rough, above all where it was found with X-rays, which hardly see H and put it too near the atom that it is bonded to."], "notes_on_the_results": {"notes": ["DFT reaches this structure both by itself and after a learned potential has taken the relaxation's first steps. No distortion of lower symmetry was looked for, except any that an order of spins or orbitals brings, so the crystal may be unstable against one.", "Its volume ends 8% smaller than in the measured structure from which it began. The calculation leaves out thermal and zero-point expansion.", "The strongest bonds, judged by their lengths, form separate FeH₃₀C₂₂O₄ groups, and the shortest contact between those is H–H at 2.18 Å. Between atoms other than H it is C–O at 3.30 Å.", "The formation energy is relative to ferromagnetic bcc Fe, H₂ molecules, graphite and O₂ molecules.", "No moments survive from a start with parallel spins.", "The band gap is direct, at Γ."]}, "run_times": {"relaxation_and_ground_state": ["The learned potential PET-OMat, first guess at the structure, which DFT may not use (57 atoms): 44 s on 4 vCPUs (AMD EPYC).", "r²SCAN+rVV10 single point, 2 runs (57 atoms, spin-polarised): 19 s (18 k-points) and 29 s (24 k-points) on 16 vCPUs (Intel Xeon).", "r²SCAN+rVV10 relaxation, 5 runs (57 atoms): from 12 s (24 k-points, 2 steps) to 50 s (90 k-points, 2 steps) on 16 vCPUs (Intel Xeon), summing to 2.5 min.", "r²SCAN+rVV10 single point with band energies, 2 runs (57 atoms, 24 k-points): 18 s (bands at 17 k-points) and 21 s (bands at 80 k-points) on 16 vCPUs.", "Together these used 67 vCPU-minutes."]}}